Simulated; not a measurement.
{"formula": "VCoRhGe", "space_group": "I-4m2", "property": "orbital make-up of the electronic states", "method": {"name": "r²SCAN, with Löwdin's projections of the states", "program": "our DFT code", "known_error": "In our tests on 61 crystals, our DFT code and VASP agreed within 0.05 eV on a centre and 1 point on a share nine times in ten, but another choice of orbitals often changes a share by 10 to 60% of itself, and typically moves a centre by 0.1 eV, or by 0.3 for an early metal's d and 0.7 for a metal's p."}, "notes": ["Our DFT code projects the states on free atoms' orbitals, made orthogonal by Löwdin's method, and our own script averages over energy, so counts and shares are approximate.", "A shell's centre is the mean energy of the middle 80% of its filled states, over all its element's atoms, and its marks are the means around their 10% and 90% points. Its count includes its share of the bonds, so a formally empty shell has one too.", "Energies are from the Fermi level, and states are counted down to −12 eV, or −17 for V 3d, Ge 4s and Ge 4p. A shell may have gaps between its marks, so its centre is a mean and needn't be a level. Weight in a distant band can pull a mark far out, and the centre too.", "Densities of states are of both spins, and are converged to about 5%, except beside narrow peaks and in dips. Those at the Fermi level are averaged over about 0.1 eV, so beside a steep edge they take in its tail.", "The rest of the states lies in shells that aren't named, such as most elements' outer s, or in no orbital, as between the atoms. Most metals' empty p shells aren't projected on, so their neighbours' counts and shares take in part of that weight.", "The remaining notes are on the crystal's structure and ground state.", "r²SCAN puts the magnetic metals Cr, Fe and Co too low in energy beside many of their compounds, so one that has been made can seem unstable, most of all where that element is among its competing phases.", "r²SCAN can give a metal moments that are too large, or that the real one lacks, and can choose the wrong order."], "values": {"filled_shells": {"V 3d": {"electrons_per_atom": 3.9, "centre_eV": -2.56, "lower_mark_eV": -5.4, "upper_mark_eV": -0.6}, "Co 3d": {"electrons_per_atom": 7.9, "centre_eV": -2.07, "lower_mark_eV": -4.3, "upper_mark_eV": -0.8}, "Rh 4d": {"electrons_per_atom": 8.3, "centre_eV": -3.67, "lower_mark_eV": -5.7, "upper_mark_eV": -1.4}, "Ge 4s": {"electrons_per_atom": 1.4, "centre_eV": -10.36, "lower_mark_eV": -11.4, "upper_mark_eV": -5.4}, "Ge 4p": {"electrons_per_atom": 3.1, "centre_eV": -4.75, "lower_mark_eV": -6.8, "upper_mark_eV": -1.6}}, "states_at_the_fermi_level_per_eV_per_atom": 0.34, "mean_states_per_eV_per_atom_in_ranges_from_the_fermi_level": {"−1.5 to 0 eV": 0.86, "−0.3 to 0 eV": 0.33, "0 to 0.3 eV": 0.57, "0 to 1.5 eV": 1.17}, "shares_at_the_fermi_level_percent": {"V 3d": 45, "Co 3d": 24, "Rh 4d": 18, "Ge 4p": 7, "Ge 4s": 1, "the rest": 6}, "states_at_the_fermi_level_per_eV_per_atom_of_its_element": {"V 3d": 0.62, "Co 3d": 0.33, "Rh 4d": 0.25, "Ge 4s": 0.009, "Ge 4p": 0.093}}, "structure": {"cell": {"a": 3.795, "c": 7.032}, "sites": [["V", "2a", 0, 0, 0], ["Co", "2c", 0, 0.5, 0.25], ["Rh", "2d", 0, 0.5, 0.75], ["Ge", "2b", 0, 0, 0.5]], "relaxed_in": "r²SCAN", "starting_structure": "a calculated one from the Alexandria database"}, "ground_state": {"method": "r²SCAN", "program": "our DFT code", "energy_above_hull_meV_per_atom": 89, "magnetic_order": "ferromagnetic"}, "notes_on_the_results": {"notes": ["Within 1.5 eV of the Fermi level the density of states, per eV and atom and averaged over about 0.1 eV, is highest (1.55) at +1.20 eV. Within 1.5 eV of the Fermi level it is lowest (0.31) at −0.10 eV."]}, "run_times": {"this_property": ["Our DFT code, r²SCAN single point with density of states (4 atoms, 11×11×11 k-mesh, 20×20×20 k-mesh for the density of states, spin-polarised): 43 s on 16 vCPUs (AMD EPYC)."]}}